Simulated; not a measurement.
{"formula": "Ca2Au5Ga2", "space_group": "P4/mmm", "property": "optical response and colour of a metal", "method": {"name": "r²SCAN", "program": "dft", "known_error": "In our tests on 21 metals, its reflectance near 633 nm missed the measured one by 4 percentage points in the median, but by 19 to 28 in copper, TiN and AuAl₂, and in an earlier test by 38 in VN."}, "notes": ["The spectrum is that of independent particles, without local fields or spin–orbit coupling. The free electrons' damping isn't calculated, but taken as 0.1 eV. The transitions between bands are smeared by 0.1 eV, and their lifetimes, which would smooth peaks and dips, are left out.", "A reflectance is a flat surface's at normal incidence, and the colour is that of its mirror reflection in daylight. They and ε are means over polarisations. The film is free-standing and has that mean ε, and the sunlight is AM1.5G. The sphere is far smaller than the wavelength, and a value for a range is a mean over photon energy.", "r²SCAN puts the filled d bands of Au too high, so any transitions from them begin too low, in a true metal by some tenths of an eV.", "The lowest plasmon is taken as the first energy at which ε₁ rises through zero with an ε₂ under 2, or under 5 if that zero is sharp. The strongest peak of energy loss can lie far higher. Over 8 eV ε₁ often grazes zero, so the plasmon can be many eV wide, and another zero could have counted. Its energy hasn't been tested against measurement."], "structure": {"cell": {"a": 4.468, "c": 9.04}, "sites": [["Ca", "1a", 0, 0, 0], ["Ca", "1b", 0, 0, 0.5], ["Au", "1c", 0.5, 0.5, 0], ["Au", "4i", 0, 0.5, 0.2257], ["Ga", "2h", 0.5, 0.5, 0.3624]], "relaxed_in": "r²SCAN", "starting_structure": "a calculated one from the Alexandria database"}, "values": {"unscreened_plasma_energy_of_free_electrons_eV": 6.01, "least_unscreened_plasma_energy_over_polarisations_eV": 4.68, "polarisation_of_plasmon_and_onset": "across c", "lowest_plasmon_eV": 11.48, "interband_onset_eV": null, "reflectance_percent": {"450 nm": 64, "550 nm": 68, "633 nm": 72, "650 nm": 72}, "permittivity_at_633_nm": {"ε1": -15, "ε2": 15}, "interband_ε2": {"0.5 eV": 73, "0.75 eV": 61, "1 eV": 34, "1.25 eV": 27, "1.5 eV": 21, "2 eV": 13, "3 eV": 6.6, "5 eV": 4.5}, "plasmonic_quality_−ε1/ε2_at_633_nm": 0.99, "colour_CIELAB": {"L*": 86, "a*": 1, "b*": 4, "C*": 4}, "sunlight_absorbed_by_an_opaque_piece_percent": 27, "daylight_through_a_10_nm_film_percent": 30, "width_of_hyperbolic_range_eV": 0.0, "absorption_of_a_small_sphere_in_water_um2_per_um3": {"400 to 700 nm": 22, "700 to 1350 nm": 3.5}, "mean_interband_ε2_from_800_to_2500_nm": 42}, "ground_state": {"method": "r²SCAN", "program": "dft", "energy_above_hull_meV_per_atom": 60, "magnetic_order": "none"}, "notes_on_the_results": {"notes": ["The free electrons' plasma energy is 6.01 eV (6.6 across c and 4.7 along c). The plasmon is given for light polarised across c, where the crystal conducts best. That polarisation's ε₁ first rises through zero at 8.06 eV, but with an ε₂ of 2.5 that is too damped to count as a plasmon. With such a loss a zero counts only if its width is under a fifth of its energy, and this one's width is 2.47 eV. The lowest zero that is sharp, or has little loss, is the plasmon at 11.48 eV.", "For light polarised across c, the ε₂ of the transitions between bands is already over 1 at 0.3 eV, the lowest energy that is looked at, so no onset is given. A clear window, in which it stays under 1 just above the plasmon, is looked for only where the plasmon lies under 5 eV.", "At 633 nm, depending on the polarisation, it reflects 71% across c and 74% along c, a contrast of 3 points.", "The absorption of a small sphere of it in water has no strong, clear peak between 0.5 and 5 eV, but rises to 83 μm² per μm³ by 5 eV. The sphere's plasmon needs ε₁ near −3.5 and a small ε₂.", "From 5.31 eV to 6.16 eV, ε₁ is negative for one polarisation and positive for another. But to count as hyperbolic it has to be larger in size than ε₂ in both, and no such range is 0.05 eV wide. Within that stretch it comes nearest at 5.96 eV, where ε is −0.60 + 4.3i across c and 0.44 + 4.5i along c."]}, "run_times": {"this_property": ["r²SCAN single point with independent-particle optics (9 atoms, 384 k-points, 192-point k-mesh for the optics, 137 bands, k·p interpolation between the k-points): 85 s on 4 vCPUs (AMD EPYC)."]}}